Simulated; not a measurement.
{"formula": "TiRuGe", "space_group": "Ima2", "property": "surface energy and work function", "of": {"face": "(0 1 1)", "terminations": ["2 Ru, with 2 Ge at 0.48 Å and Ti at 0.80 Å beneath it as cut", "Ge, with Ti2Ru2 at 0.14 Å beneath it as cut"]}, "method": {"name": "r²SCAN on a slab", "program": "dft", "known_error": "In our r²SCAN tests, work functions were 0.2 eV too low on average and up to 0.7 (37 faces of 16 crystals), and five elements' mean surface energies within 21% of measurement; compounds' are untested."}, "notes": ["The surface stress is rough: in our test on one face of a metal, it went from 0.8 to 1.9 N/m with the mesh and the thickness.", "The cut breaks 17.0 Ti–Ru (2.72 to 3.35 Å), 12.8 Ru–Ge (2.50 to 2.51 Å), 12.8 Ti–Ge (2.63 to 2.94 Å), 8.5 Ru–Ru (2.87 Å) and 6.4 Ti–Ti (3.32 to 3.43 Å) bonds per nm², for the two new faces together.", "The slab's two sides differ, so its energy and stress are their means, and any pair of numbers is in the order of the terminations.", "The slab is bare and stoichiometric. A learned potential (PET-OMat) chose its cut and starting positions, from which r²SCAN relaxed it, with its middle held. A reconstruction may have been missed, and no other thickness was tried."], "caution": "The crystal's structure or ground state is in some doubt; see the notes after the results.", "values": {"mean_surface_energy_J_per_m2": 2.36, "work_function_eV": [4.27, 4.36], "mean_tensile_surface_stress_averaged_over_directions_N_per_m": 3.1, "outer_atoms_move_out_from_slab_middle_A": [{"Ru": -0.22}, {"Ge": 0.12}]}, "structure": {"cell": {"a": 7.189, "b": 11.316, "c": 6.558}, "sites": [["Ti", "4b", 0.25, 0.0015, 0], ["Ti", "4b", 0.25, 0.2275, 0.3481], ["Ti", "4b", 0.25, 0.6942, 0.8838], ["Ru", "4a", 0, 0, 0.3311], ["Ru", "8c", 0.04, 0.6259, 0.208], ["Ge", "4b", 0.25, 0.0363, 0.5901], ["Ge", "8c", 0.0059, 0.6673, 0.5802]], "relaxed_in": "r²SCAN", "starting_structure": "a calculated one from the Materials Project", "slab": {"atoms": 36, "thickness_A": 11.3, "surface_cell": {"a": 7.19, "b": 7.46, "gamma": 118.8}}}, "ground_state": {"method": "r²SCAN", "program": "dft", "energy_above_hull_meV_per_atom": 7, "magnetic_order": "none"}, "notes_on_the_results": {"notes": ["Another cut of this face gives 2.42 J/m², as the mean of its two sides.", "The remaining notes are on the crystal's structure and ground state.", "Learned potentials relaxed some other structures of this formula and put them higher, and DFT didn't calculate them, so one may still be lower."]}, "run_times": {"this_property": ["The learned potential PET-OMat, first guess at the structure, which DFT may not use (18 atoms): 9 s on 4 vCPUs (AMD EPYC).", "The learned potential PET-OMat, screening and relaxations of candidate slabs, 3 runs (at most 112 atoms): from 1.8 min (1 face) to 6.0 min (13 faces) on 16 vCPUs (Intel Xeon), summing to 9.9 min.", "r²SCAN relaxation in a fixed cell (54 atoms, 25 k-points, cell with vacuum, 7 steps): 4.4 min on 16 vCPUs (AMD EPYC).", "r²SCAN relaxation in a fixed cell (36 atoms, 30 k-points, cell with vacuum, 6 steps): 6 s on one H100 GPU.", "r²SCAN single point (54 atoms, 64 k-points, cell with vacuum): 8 s on one H100 GPU.", "r²SCAN single point (18 atoms, 896 k-points): 66 s on 16 vCPUs (AMD EPYC).", "r²SCAN single point, 2 runs: 6.7 min (36 atoms, 72 k-points, cell with vacuum) and 10 min (18 atoms, 792 k-points) on 4 vCPUs (Intel Xeon).", "r²SCAN relaxation in a fixed cell, 4 runs (cell with vacuum): from 2.0 min (36 atoms, 30 k-points, 6 steps) to 7.7 min (72 atoms, 18 k-points, 8 steps) on 16 vCPUs (Intel Xeon), summing to 14 min.", "r²SCAN single point, 6 runs: from 65 s (36 atoms, 64 k-points, cell with vacuum) to 12 min (36 atoms, 495 k-points) on 16 vCPUs, summing to 21 min.", "Together these used 15 vCPU-hours and 14 s of an H100.", "These runs were for 6 cuts of its faces together."]}}